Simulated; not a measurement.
{"formula": "C10H30N4NiO6", "space_group": "P-1", "property": "electric field gradients and quadrupole couplings", "method": {"name": "r²SCAN+rVV10", "program": "our DFT code", "known_error": "In our tests on 74 crystals, none a known magnet or with a U, 83 quadrupole couplings lay typically 10% from the measured ones, but small ones can be far off, and in four salts with nearly degenerate d orbitals Fe's Mössbauer splittings were mostly 1.6 to 3 times too large."}, "notes": ["The gradients are for atoms at rest. Vzz is the tensor's principal value of largest size. A coupling is the size of eQVzz/h, for the isotope's tabulated quadrupole moment Q (Stone, IAEA, INDC(NDS)-0833, 2021). A site's number counts its element's sites in the structure's order.", "The gradient at Ni is less sure than the known error says. In our repeats of gradients over 0.3 × 10²¹ V/m² that passed our other checks, our DFT code's and VASP's sizes differed by over a quarter at 17 of 48 sites of Ni and 12 of 44 of Ir, against 4% of all others.", "The gradients are those of the magnetic state, whose order, uneven filling of the orbitals or slight distortion can give a site a gradient or an asymmetry that the structure's symmetry forbids. Where it makes a site's atoms differ, the largest is given. An NQR line leaves out the hyperfine field of that order, which would split it.", "Our tests had no ²H, and no ¹⁴N in a molecule. Where water or a CH₃, NH₃ or NH₄ group turns, a measured coupling is an average, and can be far smaller.", "The remaining notes are on the crystal's structure and ground state.", "Without a U, the gap in r²SCAN+rVV10 of a compound with moments on an open d shell can be several times too narrow.", "r²SCAN+rVV10 can choose the wrong magnetic order, or give one to a crystal that really has none."], "caution": "Some of these results are doubtful; see the notes after them.", "values": {"sites": {"N1": {"Vzz_1e21_V_per_m2": -6.7, "asymmetry": 0.42, "Vzz_axis": "at 69° to the line to its nearest atom, an H", "isotope": "14N", "quadrupole_coupling_size_MHz": 3.31, "highest_NQR_line_MHz": 2.83}, "N2": {"Vzz_1e21_V_per_m2": -6.83, "asymmetry": 0.32, "Vzz_axis": "at 66° to the line to its nearest atom, an H", "isotope": "14N", "quadrupole_coupling_size_MHz": 3.37, "highest_NQR_line_MHz": 2.8}, "H1": {"Vzz_1e21_V_per_m2": 3.41, "asymmetry": 0.15, "isotope": "2H", "quadrupole_coupling_size_MHz": 0.235, "highest_NQR_line_MHz": 0.185}, "H2": {"Vzz_1e21_V_per_m2": 2.6, "asymmetry": 0.04, "isotope": "2H", "quadrupole_coupling_size_MHz": 0.179, "highest_NQR_line_MHz": 0.136}, "H3": {"Vzz_1e21_V_per_m2": 2.71, "asymmetry": 0.05, "isotope": "2H", "quadrupole_coupling_size_MHz": 0.187, "highest_NQR_line_MHz": 0.143}, "H4": {"Vzz_1e21_V_per_m2": 2.95, "asymmetry": 0.11, "isotope": "2H", "quadrupole_coupling_size_MHz": 0.204, "highest_NQR_line_MHz": 0.159}, "H5": {"Vzz_1e21_V_per_m2": 2.67, "asymmetry": 0.03, "isotope": "2H", "quadrupole_coupling_size_MHz": 0.184, "highest_NQR_line_MHz": 0.14}, "H6": {"Vzz_1e21_V_per_m2": 3.46, "asymmetry": 0.14, "isotope": "2H", "quadrupole_coupling_size_MHz": 0.239, "highest_NQR_line_MHz": 0.188}, "H7": {"Vzz_1e21_V_per_m2": 2.66, "asymmetry": 0.05, "isotope": "2H", "quadrupole_coupling_size_MHz": 0.184, "highest_NQR_line_MHz": 0.14}, "H8": {"Vzz_1e21_V_per_m2": 2.66, "asymmetry": 0.05, "isotope": "2H", "quadrupole_coupling_size_MHz": 0.184, "highest_NQR_line_MHz": 0.14}, "H9": {"Vzz_1e21_V_per_m2": 2.72, "asymmetry": 0.05, "isotope": "2H", "quadrupole_coupling_size_MHz": 0.188, "highest_NQR_line_MHz": 0.143}, "H10": {"Vzz_1e21_V_per_m2": 3.47, "asymmetry": 0.1, "isotope": "2H", "quadrupole_coupling_size_MHz": 0.24, "highest_NQR_line_MHz": 0.185}, "H11": {"Vzz_1e21_V_per_m2": 3.25, "asymmetry": 0.1, "isotope": "2H", "quadrupole_coupling_size_MHz": 0.224, "highest_NQR_line_MHz": 0.174}, "H12": {"Vzz_1e21_V_per_m2": 3.51, "asymmetry": 0.09, "isotope": "2H", "quadrupole_coupling_size_MHz": 0.243, "highest_NQR_line_MHz": 0.187}, "H13": {"Vzz_1e21_V_per_m2": 2.82, "asymmetry": 0.03, "isotope": "2H", "quadrupole_coupling_size_MHz": 0.195, "highest_NQR_line_MHz": 0.148}, "H14": {"Vzz_1e21_V_per_m2": 2.8, "asymmetry": 0.03, "isotope": "2H", "quadrupole_coupling_size_MHz": 0.194, "highest_NQR_line_MHz": 0.147}, "H15": {"Vzz_1e21_V_per_m2": 2.81, "asymmetry": 0.03, "isotope": "2H", "quadrupole_coupling_size_MHz": 0.194, "highest_NQR_line_MHz": 0.147}, "Ni": {"Vzz_1e21_V_per_m2": 6.67, "asymmetry": 0.09, "isotope": "61Ni", "quadrupole_coupling_size_MHz": 26.1, "highest_NQR_line_MHz": 13.1}, "C1": {"Vzz_1e21_V_per_m2": -0.75, "asymmetry": 0.76}, "C2": {"Vzz_1e21_V_per_m2": 2.47, "asymmetry": 0.28}, "C3": {"Vzz_1e21_V_per_m2": 2.29, "asymmetry": 0.17}, "C4": {"Vzz_1e21_V_per_m2": 3.9, "asymmetry": 0.35}, "C5": {"Vzz_1e21_V_per_m2": 0.65, "asymmetry": 0.6}, "O1": {"Vzz_1e21_V_per_m2": -13.1, "asymmetry": 0.83, "isotope": "17O", "quadrupole_coupling_size_MHz": 8.09, "highest_NQR_line_MHz": 2.2}, "O2": {"Vzz_1e21_V_per_m2": -11.7, "asymmetry": 0.75, "isotope": "17O", "quadrupole_coupling_size_MHz": 7.22, "highest_NQR_line_MHz": 1.99}, "O3": {"Vzz_1e21_V_per_m2": -12.7, "asymmetry": 0.55, "isotope": "17O", "quadrupole_coupling_size_MHz": 7.88, "highest_NQR_line_MHz": 2.24}}}, "structure": {"cell": {"a": 6.469, "b": 7.522, "c": 8.707, "alpha": 73.86, "beta": 82.07, "gamma": 77.2}, "sites": [["N", "2i", 0.1551, 0.2118, 0.8521], ["N", "2i", 0.2224, 0.9319, 0.1728], ["H", "2i", -0.0022, 0.3309, 0.1577], ["H", "2i", 0.0152, 0.2908, 0.4732], ["H", "2i", 0.0384, 0.0317, 0.3572], ["H", "2i", 0.0639, 0.3382, 0.8647], ["H", "2i", 0.1195, 0.6111, 0.3709], ["H", "2i", 0.2332, 0.3535, 0.1372], ["H", "2i", 0.2729, 0.8706, 0.4197], ["H", "2i", 0.2773, 0.3354, 0.6167], ["H", "2i", 0.2879, 0.0897, 0.6628], ["H", "2i", 0.2963, 0.201, 0.8962], ["H", "2i", 0.3159, 0.0312, 0.1457], ["H", "2i", 0.3195, 0.8136, 0.1509], ["H", "2i", 0.2994, 0.6218, 0.6733], ["H", "2i", 0.4363, 0.3336, 0.3438], ["H", "2i", 0.4914, 0.4724, 0.804], ["Ni", "1a", 0, 0, 0], ["C", "2i", 0.0196, 0.7396, 0.3964], ["C", "2i", 0.1417, 0.9003, 0.3429], ["C", "2i", 0.1896, 0.2228, 0.6792], ["C", "2i", 0.3681, 0.7352, 0.8598], ["C", "2i", 0.4327, 0.6179, 0.7388], ["O", "2i", 0.0928, 0.4004, 0.1853], ["O", "2i", 0.1715, 0.7977, 0.8845], ["O", "2i", 0.4883, 0.2367, 0.0708]], "relaxed_in": "r²SCAN+rVV10", "starting_structure": "a measured one from the Crystallography Open Database"}, "ground_state": {"method": "r²SCAN+rVV10", "program": "our DFT code", "energy_above_hull_meV_per_atom": 59, "magnetic_order": "ferromagnetic", "kind_of_order_is_decided_in_this_method": false}, "notes_on_the_results": {"notes": ["By Löwdin's projections, N1's p orbital along the axis of Vzz holds 1.68 electrons, and the two across it 1.28 each on average; N2's p orbital along the axis of Vzz holds 1.68 electrons, and the two across it 1.27 each on average. These counts move charge from anions to cations, so they compare only between sites with like neighbours, and to about 0.03 electron. In our tests such counts followed large changes of a gradient, but not always those of about 10%.", "Where the asymmetry is near 1, Vzz's sign and axis say little.", "The remaining notes are on the crystal's structure and ground state.", "Its volume ends 7% smaller than in the measured structure from which it began. The calculation leaves out thermal and zero-point expansion.", "The magnetic order is undecided, since the lowest states are too close to rank with confidence."]}, "run_times": {"this_property": ["Our DFT code, r²SCAN+rVV10 single point with electric field gradients (51 atoms, 120 k-points, spin-polarised): 66 s on 16 vCPUs (AMD EPYC).", "Our DFT code, r²SCAN+rVV10 single point (51 atoms, 120 k-points, spin-polarised): 2.1 min on 16 vCPUs (AMD EPYC).", "Together these used 52 vCPU-minutes."]}}